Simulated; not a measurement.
{"formula": "BaSm2ZnO5", "space_group": "Pnma", "property": "Bader charges", "method": {"name": "r²SCAN, with Bader's analysis of the density", "program": "our DFT code", "known_error": "In our tests on ten compounds of lanthanides with 4f in the core, our DFT code's charge on the lanthanide was 0.03 to 0.08 e higher than VASP's, and no other element's differed by more."}, "notes": ["A Bader charge is not an oxidation state: in a salt it's usually smaller, and in an alloy it also counts how the atoms share the space.", "Our own script averages the atoms' charges, and gives any maximum of the density on a bond between two like atoms of a non-metal or metalloid to those atoms.", "The remaining notes are on the crystal's structure and ground state.", "Sm is calculated as trivalent, with its 4f electrons held in the core, so their moment and levels are left out. Its PAW file is pslibrary's, regenerated with an added f projector that was set by agreement with VASP.", "Sm's empty 4f level may really lie below the conduction band, and narrow the gap.", "The gap in r²SCAN is usually too narrow, unless a real 4f level lies inside it."], "structure": {"cell": {"a": 12.556, "b": 5.808, "c": 7.204}, "sites": [["Ba", "4c", 0.0988, 0.25, 0.0764], ["Sm", "4c", 0.2074, 0.25, 0.6186], ["Sm", "4c", 0.4251, 0.25, 0.8989], ["Zn", "4c", 0.3498, 0.25, 0.3089], ["O", "4c", 0.4011, 0.25, 0.5676], ["O", "8d", 0.0654, 0.5065, 0.6691], ["O", "8d", 0.2247, 0.0048, 0.3532]], "relaxed_in": "r²SCAN", "starting_structure": "a measured one from the Crystallography Open Database"}, "values": {"mean_charges_e": {"Ba": 1.55, "Sm": 2.13, "Zn": 1.23, "O": -1.41}, "mean_basin_volumes_Å3": {"Ba": 23.5, "Sm": 14.8, "Zn": 9.6, "O": 13.7}}, "ground_state": {"method": "r²SCAN", "program": "our DFT code", "energy_above_hull_meV_per_atom": 0, "magnetic_order_without_4f_moments": "none"}, "run_times": {"this_property": ["Our DFT code, r²SCAN single point with Bader charges (36 atoms, 105 k-points): 28 s on 16 vCPUs (AMD EPYC)."]}}